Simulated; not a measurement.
{"film": "amorphous In–Ga–Zn oxide (In:Ga:Zn = 1:2:1)", "defect": "an oxygen vacancy", "method": "Plane-wave PAW DFT in VASP 6.6.1, with the potentials In_d, Ga_d_GW, Zn, O and H, at 450 eV, in a periodic amorphous cell of about 72 metal atoms, made self-consistent at the one k-point (¼, ¼, ¼). Each run begins with a rough one in PBEsol, which in a charged cell gives a BRMIX warning, as it starts from neutral atoms. Every run is a single point at a structure that r²SCAN relaxed in our DFT code, in a cell that a learned potential had quenched. A defect's structure is a minimum from a search about one site. It needn't be the lowest there, nor its charge the stable one. The cell has one defect for about 100 O, and a uniform background cancels any charge. Its O are matched to the perfect film's by the least movement, which also names any vacant site, and a distance from the defect is from the nearest of that site and its H. r²SCAN and LAK are meta-GGAs, and HSE06 is a screened hybrid. A shift is a core electron's binding energy, as XPS sees it, less its element's mean in the perfect cell. An initial-state shift has no hole, and is that of the depth of r²SCAN's 1s level, for the metals too. A shift with the hole comes from the cost in total energy of taking an electron from one atom's O 1s, In 3d, Ga 2p or Zn 2p shell and out of the cell, while the valence electrons relax, without spin, and the atoms and the other core electrons are held. That cost less the 1s level's depth is set against its mean over eight O, or two atoms of that metal, drawn at random from the perfect cell, and the difference is added to the initial-state shift. A defect's cell is aligned with the perfect one on the levels of the half of the atoms that lie furthest from the defect. The atoms described are any hydroxyl's O, the nearest metal to any H on metal and, where electrons are trapped, the nearby metal or pair of metals whose spheres gain most s electrons in r²SCAN. Beside an H, those must also match the metals that hold the electrons in our DFT code. If that leaves no O or no metal, the most changed one is added, which is that within 4 Å whose 1s level the defect moves most, up or down. In, Ga and Zn count as bonded to O within 2.65, 2.35 and 2.5 Å, and to H within 2.45, 2.2 and 2.25, and H to O within 1.3.", "film's_making": "The film is modelled by 8 cubic, periodic and stoichiometric cells of 171 atoms, with no surface and no hydrogen of their own. A learned potential cooled each from a melt, at 10 K/ps from 1,900 to 700 K, at no pressure. r²SCAN relaxed the cells to zero pressure, though a cube keeps a shear stress of about 1 GPa, and aged them: it put a vacancy (neutral, and +2) or a proton at each O, or a hydride beside each metal atom, relaxed, undid that and relaxed again, and kept any form that was over 0.04 eV lower with no O–O or metal–metal bond. A wider search can still find lower ones. A sputtered or ALD film isn't made so, and its structure may differ.", "known_errors": "An initial-state shift can have the wrong sign beside a defect: in our first 450 or so defects, r²SCAN's hole added 0.4 to 1.0 eV at a hydroxyl, and took 0.3 to 1.0 eV from a metal with trapped electrons, 0.2 ± 0.1 from a hydride's metal and 0.1 ± 0.2 from an O beside a vacancy. Beside a charged defect that was alone, with no free carriers, the shifts would be roughly 0.2 eV higher for each positive charge and lower for each negative one, which can be 100% of them, and that isn't added. The few drawn atoms leave the zero of the shifts with a hole unsure by about 0.04 eV, or 8% of a shift of 0.5 eV. In five defects' cells, a cutoff of 600 eV or four k-points moved r²SCAN's shifts by at most 0.01 eV, or 2% of their mean size. Between gases, such shifts were within about 5% of those of PySCF with all electrons, though each metal had only two or three gases. No larger cell was tried, and no second code has repeated a film.", "lab_check": "Against hydroxyls' measured O 1s shifts in eight crystalline hydroxides and oxyhydroxides, r²SCAN's were 14% (0.16 eV) off on average, mostly too small, which passes our bar of 25%. LAK's and HSE06's were 12% off. In amorphous InGaZnO₄, ZnGa₂O₄ and ZnAl₂O₄, seven separations of O 1s from a metal's line, less the same in that metal's own oxide, were 92% (0.23 eV) off in r²SCAN, which misses that bar, though the sources themselves scatter by 0.1 to 0.3 eV. The shifts of metal–metal bonds in GaSe and InSe had the right sign and were 33% too small, but are too few for a test. No shift at a vacancy or a hydride was checked.", "series": "XPS shifts: oxygen vacancies in amorphous In–Ga–Zn oxide (In:Ga:Zn = 1:2:1)", "cell": {"name": "cell 1, site 136", "atoms_with_no_defect": "In18 Ga36 Zn18 O99", "side_Å": 12.86, "film's_density_g/cm³": 5.66}, "charge": "+2", "metals_about_the_vacant_site_in_the_perfect_film": "Ga3", "atoms_within_4_Å_of_the_defect_or_described_below,_by_their_numbers_in_this_cell,_xyz_in_Å": "the vacant site: 0.00 0.00 0.00; O 77: -0.54 -1.45 -0.64; Ga 45: -1.84 -0.04 -0.68; Ga 43: 1.12 -1.21 -1.32; Ga 48: 1.86 0.91 0.87; O 138: 1.08 2.00 -0.38; O 93: 2.39 -0.64 -0.08; Zn 61: -0.92 0.03 2.54; O 130: -2.43 -0.04 1.34; O 151: 0.87 1.03 2.43; O 146: -2.16 1.79 -0.32; O 116: 1.36 0.21 -2.57; O 148: -1.59 0.24 -2.53; O 89: -0.15 -1.71 2.61; Zn 59: -0.75 3.04 0.04; Ga 19: 1.58 2.02 -2.19; O 166: -3.24 -1.34 -0.63; In 3: -1.92 -3.14 -0.65; O 107: 1.66 -3.35 0.75; Ga 42: 1.54 -2.64 2.42; O 142: 2.04 -2.32 -2.43; Ga 30: -3.50 1.59 1.05", "atoms": [{"line": "O 1s of atom 77", "is": "the most changed O within 4 Å", "neighbours_(and_how_many_O_each_metal_has)": "Ga at 1.81 Å (4 O), Ga at 1.92 Å (5 O), In at 2.19 Å (6 O)", "from_the_defect_Å": 1.67, "in_the_perfect_film": "Ga at 1.82 Å (5 O), In at 2.11 Å (6 O), In at 2.16 Å (5 O)", "moved_from_there_Å": 1.36, "initial-state_shift_in_r²SCAN_eV": 0.27, "of_which_the_change_from_the_perfect_film_eV": 0.52, "shift_with_the_hole_eV": {"r²SCAN": 0.22, "LAK": 0.25, "HSE06": 0.23}}, {"line": "Zn 2p of atom 59", "is": "the most changed metal within 4 Å", "neighbours": "O at 1.91, 1.94, 1.96 and 2.15 Å; nearest metal Ga at 2.90 Å", "from_the_defect_Å": 3.14, "in_the_perfect_film": "O at 1.91, 1.91, 1.94 and 2.26 Å; nearest metal In at 2.97 Å", "moved_from_there_Å": 0.98, "initial-state_shift_in_r²SCAN_eV": -0.13, "of_which_the_change_from_the_perfect_film_eV": -0.47, "shift_with_the_hole_eV": {"r²SCAN": -0.25, "LAK": -0.26, "HSE06": -0.26}}], "other_atoms_within_4_Å": {"columns": "the atom (and its neighbours), its distance from the defect in Å, its initial-state shift in r²SCAN, and the change in that from the perfect film, in eV", "rows": ["Ga 45 (5 O) 1.96 -0.14 0.06", "Ga 43 (4 O, was 5 O) 2.12 -0.11 0.09", "Ga 48 (4 O, was 5 O) 2.25 0.20 0.14", "O 138 (Ga2Zn, was Ga3) 2.30 0.09 0.12", "O 93 (Ga2Zn) 2.48 0.23 0.12", "Zn 61 (4 O) 2.70 -0.11 -0.03", "O 130 (Ga3Zn) 2.78 -0.19 -0.14", "O 151 (InGaZn2) 2.78 0.36 0.24", "O 146 (Ga2Zn) 2.83 -0.03 -0.25", "O 116 (Ga3) 2.92 0.12 0.25", "O 148 (InGaZn) 3.00 -0.48 0.23", "O 89 (Ga2Zn) 3.12 -0.36 -0.14", "Ga 19 (4 O) 3.37 -0.05 0.13", "O 166 (InGa2Zn) 3.57 -0.09 -0.21", "In 3 (6 O) 3.74 0.07 -0.05", "O 107 (GaZn2, was GaZn3) 3.81 -0.67 -0.29", "Ga 42 (5 O) 3.90 -0.29 -0.19", "O 142 (Ga2, was Ga3Zn) 3.93 -0.35 -0.13", "Ga 30 (5 O) 3.98 0.05 -0.01"]}, "initial-state_shifts_in_r²SCAN_of_the_cell's_98_O": {"mean_change_from_the_perfect_film_of_the_12_within_4_Å_eV": 0.03, "greatest_eV": {"here": 1.03, "at_the_same_sites_in_the_perfect_film": 0.74}, "number_over_+0.8_eV": {"here": 1, "at_the_same_sites_in_the_perfect_film": 0}}, "rough_addition_to_the_shifts_beside_the_defect_if_it_were_alone,_with_no_background_or_free_carriers,_as_a_point_charge_in_the_film's_calculated_static_permittivity_eV": 0.43, "mean_seconds_for_one_hole_on_16_vCPUs,_with_the_last_two_starting_from_r²SCAN's_orbitals": {"the start in PBEsol": 288, "r²SCAN": 577, "LAK": 567, "HSE06": 3233}, "run_times": ["r²SCAN ground state, with core levels and field gradients, in VASP, 2 runs (170 to 171 atoms): 555 to 694 s each on 16 vCPUs (AMD EPYC, Intel Xeon).", "single points with a core hole in r²SCAN, then LAK, then HSE06, in VASP, 2 runs (170 atoms): 3,915 to 5,418 s each on 16 vCPUs (Intel Xeon).", "LAK ground state, with core levels and field gradients, in VASP (170 atoms): 1,009 s on 16 vCPUs (Intel Xeon).", "HSE06 ground state, with core levels and field gradients, in VASP (170 atoms): 3,457 s on 16 vCPUs (Intel Xeon)."]}